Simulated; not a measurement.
{"material": "amorphous In₆₃Ga₂₇Zn₁₀ oxide", "nominal_atomic_percent": {"Ga": 11.02, "In": 25.71, "O": 59.18, "Zn": 4.08}, "how_its_cells_were_made": "The learned potential PET-MAD-S 1.6 cooled 6 melts of about 100 atoms (starting temperature 3100 to 3700 K) at 68 to 81 K/ps, with its pressure corrected to DFT's, to 45% of their starting temperature, and then to 300 K in a few ps. VASP, in r²SCAN+rVV10 without spin, then relaxed each glass's atoms and volume at 0 K. Springs kept the hot anions from pairing. So fast a quench leaves more disorder than a real glass has, and the composition may really crystallise or unmix.", "cell": "Number 2 of 6. One cell's values scatter about the glass's.", "atoms_in_the_cell": {"Ga": 11, "In": 25, "O": 58, "Zn": 4}, "structure": {"method": "A learned potential's quench, last relaxed in r²SCAN+rVV10 by our DFT code.", "cubic_cell_side_angstrom": 10.767, "positions_angstrom": {"Ga": [[5.69, 1.99, 5.53], [10.17, 10.56, 7.48], [0.1, 7.37, 8.27], [8.32, 8.08, 6.85], [4.31, 7.07, 4.13], [1.15, 0.74, 5.05], [7.32, 8.36, 10.29], [9.1, 6.47, 4.29], [5.67, 10.05, 3.43], [9.93, 8.34, 2.01], [7.22, 3.42, 0.29]], "In": [[2.8, 3.06, 0.23], [9.93, 5.33, 0.82], [3.02, 0.72, 2.7], [4.52, 6.07, 10.16], [2.61, 3.58, 5.08], [3.17, 9.21, 8.56], [4.99, 0.7, 0.08], [4.95, 3.93, 2.6], [0.99, 10.63, 10.55], [10.0, 2.31, 9.26], [2.21, 5.77, 2.03], [1.14, 8.16, 4.62], [5.15, 3.46, 8.21], [8.3, 0.27, 1.15], [10.38, 4.86, 6.4], [6.73, 10.43, 7.98], [6.49, 5.4, 5.39], [6.92, 6.38, 1.68], [2.33, 2.06, 7.85], [8.0, 5.23, 8.79], [8.71, 10.56, 4.48], [8.16, 3.1, 3.58], [3.74, 9.98, 5.68], [0.14, 2.36, 2.0], [3.26, 6.45, 7.17]], "O": [[4.66, 10.21, 7.52], [3.96, 2.08, 9.44], [0.67, 0.64, 8.59], [3.96, 4.74, 0.9], [1.21, 8.68, 9.16], [3.47, 4.84, 8.68], [4.26, 2.12, 1.66], [6.87, 1.68, 0.58], [6.51, 4.84, 7.36], [5.75, 7.61, 0.44], [9.26, 3.56, 7.68], [8.09, 6.44, 10.61], [5.0, 8.73, 4.51], [3.12, 4.49, 3.42], [0.32, 6.78, 1.8], [5.96, 3.5, 4.42], [4.39, 5.92, 5.59], [5.62, 6.09, 3.27], [2.66, 7.3, 3.44], [8.76, 0.76, 8.22], [0.61, 9.3, 1.25], [1.61, 2.04, 3.81], [8.88, 3.84, 10.33], [1.14, 3.37, 6.43], [2.08, 10.14, 4.11], [2.32, 0.59, 6.44], [10.28, 0.52, 5.76], [2.97, 7.14, 0.51], [0.05, 6.35, 4.91], [7.72, 7.15, 5.35], [7.63, 1.67, 5.07], [7.35, 10.14, 2.91], [7.41, 8.35, 8.45], [4.28, 7.47, 8.64], [10.03, 8.88, 3.83], [8.68, 9.02, 0.69], [9.27, 6.41, 7.59], [8.6, 4.7, 4.93], [9.28, 1.26, 2.91], [1.78, 1.33, 1.11], [1.27, 3.09, 9.35], [8.68, 6.87, 2.56], [9.66, 3.95, 2.41], [6.48, 10.16, 10.11], [1.18, 4.16, 1.07], [4.82, 0.7, 4.44], [4.03, 2.82, 6.42], [6.97, 4.2, 1.93], [6.3, 1.81, 7.35], [1.2, 6.06, 7.44], [6.15, 4.39, 9.9], [2.52, 8.33, 6.33], [10.14, 8.75, 7.17], [7.76, 9.79, 6.21], [10.01, 1.19, 0.26], [0.19, 6.23, 9.87], [4.54, 10.15, 1.96], [3.26, 10.18, 10.41]], "Zn": [[1.15, 7.72, 0.15], [3.99, 8.68, 0.88], [8.22, 2.17, 6.85], [1.46, 4.97, 9.1]]}}, "density": {"method": "The volume that VASP's r²SCAN+rVV10 gave after the learned potential's quench.", "known_error": "It was 4% from the measured density (root mean square) in 45 oxide glasses and dense films.", "g_per_cm3": 6.42}, "thermal_conductivity": {"method": "Calculated by the harmonic theory of Allen and Feldman, in r²SCAN+rVV10 without spin, by our plane-wave PAW DFT code. That relaxed the cell's atoms again at its volume, to 0.003 eV/Å, and found its force constants by perturbation theory, at 500 eV and Γ. They were interpolated to 4×4×4 wavevectors, with the long-ranged forces of the Born charges. A mode's diffusivity sums its couplings to the others by the heat flux, and we gave that sum's delta function a Gaussian's standard deviation of 1 meV, which is four spacings of the lower half of the modes. The modes have Bose–Einstein statistics, and the structure is frozen at every temperature. Anharmonicity, the long free paths of sound waves, any electrons' heat and a film's interfaces are left out.", "known_error": "It usually reads low, and it failed its check on films. For about 55 bulk oxide glasses at room temperature, it gave a median 0.8 of the measured value, and 0.65 to 1.1 for eight in ten. About a quarter of those were measured as diffusivities, which we multiplied by our own heat capacities. For 19 oxide and nitride films the median was 0.8 too, but that range was 0.5 to 1.6, and it predicted the changes between one laboratory's films no better than assuming none. In–Zn and In–Ga–Zn oxides read 0.45 to 0.75, and no oxide of Hf or Zr could be checked. Other temperatures are nearly unchecked, and the cold values can be much lower still, as Si₃N₄'s was at 100 K.", "at_300_k_w_per_m_k": 0.826, "along_x_y_and_z_at_300_k_w_per_m_k": [0.83, 0.792, 0.855], "by_temperature_w_per_m_k": {"100 K": 0.459, "150 K": 0.607, "200 K": 0.709, "250 K": 0.778, "300 K": 0.826, "400 K": 0.883, "500 K": 0.913, "600 K": 0.931}}, "dielectric_response": {"method": "Perturbation theory in r²SCAN+rVV10 by our DFT code, on a shifted 2×2×2 mesh, with the ions' part from the harmonic modes at Γ. One soft mode can dominate that part in a cell.", "known_error": "These weren't themselves checked against measurements. In 356 oxide cells both constants were a median 2% above those of a method in VASP, whose static constant erred by about 25% against measured oxides. That one was 1.6 to 1.8 times too high for five of nine films with much La or Zr, and only 0.4 to 0.6 of the four highest measured constants, those of Nb₂O₅, SrTa₂O₆, LaLuO₃ and a bismuth borate.", "electronic_dielectric_constant": 4.25, "static_dielectric_constant": 13.9, "mean_born_charges_e": {"Ga": 2.94, "In": 3.27, "O": -2.11, "Zn": 2.05}}, "run_times": ["r²SCAN+rVV10 relaxation, perturbation theory with a field and Allen–Feldman sums in our DFT code (98 atoms): 592 s on 16 vCPUs (AMD EPYC)."]}